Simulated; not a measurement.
{"formula": "SnTe3O8", "space_group": "Ia-3", "property": "point defect", "of": {"defect": "Sb on Te's site"}, "method": {"name": "HSE06 supercell at one k-point, with the atoms held where r²SCAN left them after a search in PBEsol, and corrected for its size", "program": "VASP 6.6.1, with our DFT code for the band gap and the permittivities, and pydefect 0.10.1 for the correction", "known_error": "Twenty donors' levels were 0.13 eV from measured ones on average, but the eight deeper than 0.1 eV were 0.3 off and the worst 1.2; it binds localised holes less deeply than our study in r²SCAN, by up to 2 eV in the widest gaps."}, "notes": ["Charges from +1 to −1 were calculated, in a supercell of 48 atoms whose images lie 9.7 Å apart. There, at one mean-value k-point, away from Γ, VASP relaxed eight defect structures with PBEsol, and then, with r²SCAN, the best at each charge that the defect held. A relaxation stops, often at its first step in the second functional, once it is predicted to gain under 4 meV more in the first or 8 meV in the second, and that gain is counted. One that runs out of steps may have up to 50 meV left. The size correction (after Kumagai and Oba) uses a static permittivity of 64.", "Only the nearest neighbours are listed, so longer bonds may be left out.", "The remaining notes are on the crystal's structure and ground state.", "The gap in r²SCAN is typically 20 to 30% too narrow, by our tests."], "caution": "Some of these results are doubtful; see the notes after them.", "structure": {"cell": {"a": 11.256}, "sites": [["Sn", "8a", 0, 0, 0], ["Te", "24d", 0.2024, 0, 0.25], ["O", "16c", 0.1662, 0.1662, 0.1662], ["O", "48e", 0.0674, 0.1391, 0.5966]], "relaxed_in": "r²SCAN", "starting_structure": "a measured one from the Crystallography Open Database"}, "values": {"host_band_gap_eV": 4.65, "stable_charges": [1, 0, -1], "transition_levels": [{"charges": "+1/0", "above_valence_band_eV": 1.33, "below_conduction_band_eV": 3.32}, {"charges": "0/-1", "above_valence_band_eV": 1.53, "below_conduction_band_eV": 3.12}]}, "ground_state": {"method": "r²SCAN", "program": "our DFT code", "energy_above_hull_meV_per_atom": 0, "magnetic_order": "none"}, "notes_on_the_results": {"notes": ["VASP then ran HSE06 on four of the defect's structures and on the perfect cell, with the atoms held. Those are the states that were stable in r²SCAN or might become so, and the hybrid hasn't tested any other charge. The valence-band top is the perfect cell's highest level, moved by r²SCAN's step from its k-point to the true top, and the gap of 4.7 eV is HSE06's by our DFT code. These values leave out spin–orbit coupling, which narrows the ground state's gap by 0.05 eV.", "As the Fermi level rises through the gap, the defect's charge goes from +1 to 0, then −1. (+1/0) lies 1.33 eV above the valence-band top and 3.32 eV below the conduction-band bottom. (0/−1) lies 1.53 eV above the valence-band top and 3.12 eV below the conduction-band bottom.", "Counting from the valence-band top, the study from r²SCAN's energies, in the same gap, has (+1/0) unsettled at 1.13 eV; (0/−1) at 1.78 eV. That study's energy at a charge of 0 isn't plain r²SCAN's, whose self-interaction tends to spread a carrier. The trapped hole's energy is taken from its orbital, as calculated in the same structure without that carrier.", "At a charge of −1, it has 4 O at 1.97 to 2.23 Å, where Te had 4 O at 1.88 to 2.13 Å. At a charge of 0, with one unpaired electron and 36% of the atoms' spin on one Sb, it has 4 O at 1.91 to 2.13 Å, where Te had 4 O at 1.88 to 2.13 Å. At a charge of +1, it has 4 O at 1.88 to 2.01 Å, where Te had 4 O at 1.88 to 2.13 Å.", "At a charge of +1, HSE06 leaves a force of 0.8 eV/Å, net of any in the perfect cell, on an atom, so that state might gain up to some tenths of an eV by relaxing. With self-interaction taken out, the study in r²SCAN traps a hole 1.78 eV from the valence-band top, at a charge of 0. Methods can differ by half an eV or more on such a carrier, even on one structure.", "The charge 0 is stable by only 0.10 eV, which is within this method's error, so it may not be stable at all. HSE06 often makes so wide a gap too narrow, by a few tenths of an eV or, in the widest, by over 2 eV, so levels may lie further from one edge or both than is given, and one just inside the true gap may be missed."]}, "run_times": {"this_property": ["Our DFT code, r²SCAN single point (48 atoms, 3×3×3 k-mesh): 22 s on 4 vCPUs (Intel Xeon).", "Our DFT code, HSE06 single point (48 atoms, 2×2×2 k-mesh): 2.0 min on 16 vCPUs (Intel Xeon).", "Our DFT code, r²SCAN single point with band energies (48 atoms, 3×3×3 k-mesh, bands at 4 k-points): 21 s on 16 vCPUs (AMD EPYC).", "Our DFT code, r²SCAN DFPT Γ-point phonons, permittivity and Born charges with their ground state (48 atoms, 3×3×3 k-mesh, further k-points of its own for the field's response): 3.2 min on 16 vCPUs (AMD EPYC).", "pydefect, finite-size charge corrections, 16 runs: 2 to 3 s each on 4 vCPUs (AMD EPYC), summing to 44 s.", "Its runs, timed or not, include those on the perfect crystal, and the semilocal search for the defect's structures."]}}